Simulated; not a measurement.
{"material": "Li(110) on CaF₂(111) (fluorite structure)", "family": "metal films on oxides and halides", "design": {"metal": "Li(110)", "substrate": "CaF2(111)"}, "interface": "Li(110) on CaF₂(111) (fluorite structure)", "metal_structure": "bcc", "model": "A clean film on a clean face, at 0 K. It is strained to a common cell with at least six of its atoms to a layer, and never to a smaller one or a multiple of that, even where the two lattices match, so it usually meets the face at many different sites. The work of adhesion is the work to part them, or twice the metal's surface energy if that is less. The contact angle follows from it by the Young–Dupré equation.", "method": "r²SCAN+rVV10 with PAW at 450 eV, in the DFT code. The learned potential PET-MAD searched for the face's reconstruction and the film's placing, and DFT relaxed the lowest that it found, with the ceramic's lower half held and the film's outer layers rigid. There is no dipole correction. Each material's crystal and surface energy, and an insulator's band edges, were calculated once beforehand, and aren't among this design's timed runs.", "check_against_measurements": {"summary": "The work of adhesion was compared with published wetting, mostly read at second hand (Harding 1970, Ogino 1973, Li 1992, Gladkikh 2015, and others). Nearly all is of liquid drops, whose works were divided by 0.78, the median ratio of the liquids' measured tensions to the calculated surface energies. On 46 pairs, changes were 0.73 J/m² off, against 0.84 for predicting none, but changes of substrate alone were no better than predicting none, and Fe, Co and Ni on silica came out about 1 J/m² too low. So the least change is supported only for a change of metal. A single contact angle, fitted to all pairs, does better, at 0.60. Pairs that reacted in the laboratory were left out, though some are allowed here, such as Ti on MgO. The angle was not scored, and the height and the barrier are unchecked. Three pairs that were found later, on Y₂O₃ and BaTiO₃, were missed by 0.4 to 0.6 J/m², and leave those figures nearly as they are. Only 16 of the listed crystals were compared, so the rest are unchecked, as are films of Sb, Bi and compounds.", "properties": {"work of adhesion": {"bar": "missed, with an error in a change of 0.73 J/m² where at most 0.45 was allowed, and 73% of signs right where 80% were needed", "least_change_taken_as_resolved": "0.8 J/m²"}}, "failed": {"a work of adhesion's change between two substrates": "an error in a change of 0.68 J/m², against a bar of 0.45 and 0.60 for predicting no change"}}, "caution": "Some of these results are doubtful; see the notes after them.", "work_of_adhesion_J_per_m2": 0.41, "work_to_part_J_per_m2": 0.41, "work_to_part_before_sides_relax_J_per_m2": 0.65, "work_to_part_by_PET_MAD_J_per_m2": 0.67, "given_back_as_sides_relax_J_per_m2": {"film": 0.19, "ceramic": 0.06}, "contact_angle_degrees": 105, "metal_surface_energy_J_per_m2": 0.55, "ceramic_surface_energy_mean_of_both_faces_J_per_m2": 0.6, "first_layer_above_highest_ceramic_atom_angstrom": 2.19, "first_layer_to_nearest_ceramic_atom": {"Li–F": {"least_angstrom": 1.88, "mean_angstrom": 2.45, "film_atoms": 9, "film_atoms_near_the_least": 6, "near_means_within_angstrom": 0.35}, "Li–Ca": {"least_angstrom": 3.24, "mean_angstrom": 3.52, "film_atoms": 9, "film_atoms_near_the_least": 6, "near_means_within_angstrom": 0.35}}, "in_the_top_angstrom_of_a_cell_of_the_bare_face": "1 F and 1 Ca", "area_angstrom2": 76.2, "film_principal_strains": [0.0258, -0.0326], "angle_as_laid_between_film_shortest_in_plane_bond_and_face_shortest_repeat_degrees": 13.9, "k_mesh": [4, 3, 1], "electron_barrier_with_HSE06_edges_eV": 1.78, "ceramic_HSE06_gap_on_its_mesh_eV": 9.53, "barrier_range_over_the_middle_atoms_eV": 0.42, "barrier_definition": "The bulk's HSE06 conduction edge, lined up on the electrostatic potential at the slab's middle atoms, less the slab's r²SCAN+rVV10 Fermi level. The range is the span of those atoms' line-ups. That span is between single sites of a thin, relaxed slab, and isn't the mean's error. In 173 test designs the innermost atoms alone moved the mean by at most about 0.25 eV.", "bulk_HSE06_and_r2SCAN_edges_seconds_on_16_CPUs": 4, "structure_relaxed_by_PET_MAD": {"cell_angstrom": [[-3.83, 6.633, 0.0], [-7.66, -6.633, 0.0], [0.0, 0.0, 28.629]], "elements": ["F", "F", "F", "F", "F", "F", "Ca", "Ca", "Ca", "Ca", "Ca", "Ca", "F", "F", "F", "F", "F", "F", "F", "F", "F", "F", "F", "F", "Ca", "Ca", "Ca", "Ca", "Ca", "Ca", "F", "F", "F", "F", "F", "F", "F", "F", "F", "F", "F", "F", "Ca", "Ca", "Ca", "Ca", "Ca", "Ca", "F", "F", "F", "F", "F", "F", "Li", "Li", "Li", "Li", "Li", "Li", "Li", "Li", "Li", "Li", "Li", "Li", "Li", "Li", "Li", "Li", "Li", "Li", "Li", "Li", "Li", "Li", "Li", "Li", "Li", "Li", "Li", "Li", "Li", "Li", "Li", "Li", "Li", "Li", "Li", "Li"], "positions_angstrom": [[-3.825, 2.212, 5.5], [-9.57, -1.105, 5.5], [-1.91, -1.105, 5.5], [-7.655, -4.422, 5.5], [-5.74, -1.105, 5.5], [-7.655, 2.212, 5.5], [-5.743, 1.104, 6.313], [-3.828, 4.42, 6.313], [-3.828, -2.213, 6.313], [-1.914, 1.104, 6.313], [-7.658, -2.213, 6.313], [-9.573, 1.104, 6.313], [-7.657, -0.0, 7.116], [-5.742, 3.316, 7.116], [-5.742, -3.317, 7.116], [-3.827, -0.0, 7.116], [-9.572, -3.317, 7.116], [-11.487, -0.0, 7.116], [-5.744, 1.105, 8.659], [-3.829, 4.422, 8.659], [-3.829, -2.211, 8.659], [-1.914, 1.105, 8.659], [-7.659, -2.211, 8.659], [-9.574, 1.105, 8.659], [-7.66, 0.0, 9.454], [-5.745, 3.317, 9.454], [-5.745, -3.317, 9.454], [-3.83, 0.0, 9.454], [-1.915, 3.317, 9.454], [0.0, 0.0, 9.454], [-3.857, 2.212, 10.345], [-9.57, -1.081, 10.326], [-1.907, -1.136, 10.373], [-7.662, -4.426, 10.301], [-5.747, -1.1, 10.325], [-7.635, 2.217, 10.367], [-7.656, 0.025, 11.959], [-5.756, 3.322, 12.054], [-5.746, -3.343, 11.899], [-3.789, -0.02, 11.939], [-1.921, 3.344, 11.872], [-3.858, 6.639, 11.932], [-3.824, 2.227, 12.62], [-9.568, -1.078, 12.593], [-1.908, -1.1, 12.716], [-7.682, -4.398, 12.554], [-5.745, -1.125, 12.58], [-7.672, 2.202, 12.68], [-5.586, 0.974, 13.684], [-3.687, 4.466, 13.679], [-3.984, -2.263, 13.682], [-1.912, 1.244, 13.644], [-7.664, -2.224, 13.609], [-9.701, 1.114, 13.67], [-2.051, -0.789, 16.519], [-5.525, 2.948, 16.379], [-4.966, 0.466, 15.387], [-4.282, -2.541, 15.503], [-7.635, 0.762, 16.297], [-7.603, -2.197, 15.453], [-6.416, -5.503, 15.459], [-10.998, -1.997, 15.507], [-1.952, 1.703, 15.428], [-0.213, 0.23, 18.164], [-3.85, 3.918, 18.33], [-3.538, 1.014, 18.086], [-3.152, -2.182, 18.424], [-6.409, 1.584, 18.544], [-5.924, -1.221, 17.89], [-5.532, -4.196, 18.065], [-9.002, -0.756, 18.146], [-8.586, -3.636, 17.927], [-1.556, -1.188, 20.673], [-4.961, 2.497, 20.673], [-4.535, -0.451, 20.673], [-4.11, -3.399, 20.673], [-7.514, 0.286, 20.673], [-7.088, -2.662, 20.673], [-6.663, -5.61, 20.673], [-10.067, -1.925, 20.673], [-1.982, 1.76, 20.673], [-0.28, -0.082, 23.129], [-3.684, 3.603, 23.129], [-3.258, 0.655, 23.129], [-2.833, -2.294, 23.129], [-6.237, 1.392, 23.129], [-5.812, -1.556, 23.129], [-5.386, -4.505, 23.129], [-8.79, -0.819, 23.129], [-8.365, -3.768, 23.129]]}, "structure_relaxed_by_DFT": {"cell_angstrom": [[-3.83, 6.633, 0.0], [-7.66, -6.633, 0.0], [0.0, 0.0, 28.629]], "elements": ["F", "F", "F", "F", "F", "F", "Ca", "Ca", "Ca", "Ca", "Ca", "Ca", "F", "F", "F", "F", "F", "F", "F", "F", "F", "F", "F", "F", "Ca", "Ca", "Ca", "Ca", "Ca", "Ca", "F", "F", "F", "F", "F", "F", "F", "F", "F", "F", "F", "F", "Ca", "Ca", "Ca", "Ca", "Ca", "Ca", "F", "F", "F", "F", "F", "F", "Li", "Li", "Li", "Li", "Li", "Li", "Li", "Li", "Li", "Li", "Li", "Li", "Li", "Li", "Li", "Li", "Li", "Li", "Li", "Li", "Li", "Li", "Li", "Li", "Li", "Li", "Li", "Li", "Li", "Li", "Li", "Li", "Li", "Li", "Li", "Li"], "positions_angstrom": [[-3.825, 2.212, 5.5], [-9.57, -1.105, 5.5], [-1.91, -1.105, 5.5], [-7.655, -4.422, 5.5], [-5.74, -1.105, 5.5], [-7.655, 2.212, 5.5], [-5.743, 1.104, 6.313], [-3.828, 4.42, 6.313], [-3.828, -2.213, 6.313], [-1.914, 1.104, 6.313], [-7.658, -2.213, 6.313], [-9.573, 1.104, 6.313], [-7.657, -0.0, 7.116], [-5.742, 3.316, 7.116], [-5.742, -3.317, 7.116], [-3.827, -0.0, 7.116], [-9.572, -3.317, 7.116], [-11.487, -0.0, 7.116], [-5.744, 1.105, 8.659], [-3.829, 4.422, 8.659], [-3.829, -2.211, 8.659], [-1.914, 1.105, 8.659], [-7.659, -2.211, 8.659], [-9.574, 1.105, 8.659], [-7.66, 0.0, 9.454], [-5.745, 3.317, 9.454], [-5.745, -3.317, 9.454], [-3.83, 0.0, 9.454], [-1.915, 3.317, 9.454], [0.0, 0.0, 9.454], [-3.846, 2.214, 10.26], [-9.568, -1.085, 10.249], [-1.907, -1.13, 10.269], [-7.665, -4.424, 10.222], [-5.753, -1.103, 10.245], [-7.64, 2.206, 10.282], [-7.66, 0.012, 11.839], [-5.753, 3.325, 11.908], [-5.747, -3.355, 11.779], [-3.777, -0.028, 11.809], [-1.913, 3.35, 11.766], [-3.862, 6.633, 11.812], [-3.83, 2.237, 12.584], [-9.562, -1.076, 12.573], [-1.919, -1.107, 12.717], [-7.674, -4.406, 12.522], [-5.741, -1.141, 12.548], [-7.646, 2.175, 12.683], [-5.594, 0.978, 13.41], [-3.706, 4.458, 13.442], [-3.961, -2.272, 13.44], [-1.912, 1.236, 13.416], [-7.658, -2.236, 13.398], [-9.698, 1.114, 13.446], [-2.089, -0.806, 16.383], [-5.617, 2.964, 16.313], [-5.05, 0.556, 15.219], [-4.219, -2.495, 15.336], [-7.641, 0.758, 16.226], [-7.604, -2.203, 15.299], [-6.358, -5.532, 15.312], [-11.1, -2.078, 15.341], [-1.945, 1.628, 15.258], [-0.222, 0.259, 18.031], [-3.862, 3.948, 18.237], [-3.602, 1.039, 17.949], [-3.131, -2.125, 18.397], [-6.493, 1.623, 18.507], [-5.893, -1.187, 17.774], [-5.558, -4.135, 17.939], [-8.996, -0.748, 18.091], [-8.627, -3.615, 17.799], [-1.553, -1.193, 20.592], [-4.957, 2.492, 20.592], [-4.532, -0.456, 20.592], [-4.106, -3.404, 20.592], [-7.51, 0.281, 20.592], [-7.085, -2.667, 20.592], [-6.659, -5.615, 20.592], [-10.064, -1.93, 20.592], [-1.978, 1.755, 20.592], [-0.276, -0.087, 23.048], [-3.68, 3.598, 23.048], [-3.255, 0.65, 23.048], [-2.829, -2.298, 23.048], [-6.234, 1.387, 23.048], [-5.808, -1.561, 23.048], [-5.383, -4.51, 23.048], [-8.787, -0.824, 23.048], [-8.361, -3.773, 23.048]]}, "notes_on_the_results": {"warnings": ["The first layer's atoms have moved sideways against one another by 0.5 Å in rms, so that layer has turned or rearranged under the rest of the film, and the results are for that structure. In PET-MAD this placing takes 0.67 J/m² to part, against a median of 0.66 for all 16."]}, "run_times": ["search of a film's placings with PET-MAD (90 atoms): 80 s on 16 vCPUs (Intel Xeon).", "r²SCAN+rVV10 relaxation of a slab, 5 runs (36 to 90 atoms): 25 to 345 s each on 16 vCPUs (AMD EPYC, Intel Xeon).", "r²SCAN+rVV10 levels of a slab (90 atoms): 72 s on 16 vCPUs (Intel Xeon)."]}